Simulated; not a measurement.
{"formula": "Ti4ZnGeC2", "space_group": "P-6m2", "property": "electric field gradients and quadrupole couplings", "method": {"name": "r²SCAN", "program": "dft", "known_error": "In our tests on 74 crystals, 83 quadrupole couplings of various elements lay typically 10% from the measured ones, and within 25% four times in five, though small ones can be far off."}, "notes": ["The gradients are for atoms at rest. Vzz is the tensor's principal value of largest size. A coupling is the size of eQVzz/h, for the isotope's tabulated quadrupole moment Q (Stone, IAEA, INDC(NDS)-0833, 2021). A site's number counts its element's sites in the structure's order."], "caution": "Some of these results are doubtful; see the notes after them.", "structure": {"cell": {"a": 3.067, "c": 13.262}, "sites": [["Ti", "2g", 0, 0, 0.3421], ["Ti", "2h", "1/3", "2/3", 0.1688], ["Zn", "1a", 0, 0, 0], ["Ge", "1d", "1/3", "2/3", 0.5], ["C", "2i", "2/3", "1/3", 0.2546]], "relaxed_in": "r²SCAN", "starting_structure": "a calculated one from the Open Quantum Materials Database"}, "values": {"sites": {"Ti1": {"Vzz_1e21_V_per_m2": 1.28, "asymmetry": 0.0, "isotope": "49Ti", "quadrupole_coupling_size_MHz": 7.67, "highest_NQR_line_MHz": 1.64}, "Ti2": {"Vzz_1e21_V_per_m2": 2.83, "asymmetry": 0.0, "isotope": "49Ti", "quadrupole_coupling_size_MHz": 16.9, "highest_NQR_line_MHz": 3.62}, "Zn": {"Vzz_1e21_V_per_m2": -10.5, "asymmetry": 0.0, "Vzz_axis": "along c", "isotope": "67Zn", "quadrupole_coupling_size_MHz": 31.0, "highest_NQR_line_MHz": 9.29}, "Ge": {"Vzz_1e21_V_per_m2": -22.1, "asymmetry": 0.0, "isotope": "73Ge", "quadrupole_coupling_size_MHz": 105, "highest_NQR_line_MHz": 17.5}, "C": {"Vzz_1e21_V_per_m2": 0.17, "asymmetry": 0.0}}}, "ground_state": {"method": "r²SCAN", "program": "dft", "energy_above_hull_meV_per_atom": 53, "magnetic_order": "none"}, "notes_on_the_results": {"notes": ["At Ti1, Ti2, Ge and C, a coarser mesh of k-points may change the gradient by up to a quarter, or by 0.04 × 10²¹ V/m² where it is small."]}, "run_times": {"this_property": ["r²SCAN single point with electric field gradients (8 atoms, 5,103 k-points): 17 s on 16 vCPUs (AMD EPYC).", "r²SCAN single point with electric field gradients (8 atoms, 2,205 k-points): 32 s on 4 vCPUs (AMD EPYC).", "Together these used 6.7 vCPU-minutes."]}}